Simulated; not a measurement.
{"formula": "MgCdTe2", "space_group": "P3m1", "property": "point defect", "of": {"defect": "Cd on Mg's site"}, "method": {"name": "DD-RSH-CAM supercell at one k-point, with the atoms held where r²SCAN+rVV10 left them after a search in PBEsol, and corrected for its size", "program": "VASP 6.6.1, with our DFT code for the band gap and the permittivities, and pydefect 0.10.1 for the correction", "known_error": "This sort of defect wasn't checked systematically, but donors' levels deeper than 0.1 eV were 0.4 eV from measured ones on average, and anion vacancies' 0.2 eV."}, "notes": ["Charges from +2 to −2 were calculated, in a supercell of 48 atoms whose images lie 11.8 Å apart. There, at one mean-value k-point, away from Γ, VASP relaxed 17 defect structures with PBEsol, and then, with r²SCAN+rVV10, the best at each charge that the defect held. A relaxation stops, often at its first step in the second functional, once it is predicted to gain under 4 meV more in the first or 8 meV in the second, and that gain is counted. One that runs out of steps may have up to 50 meV left. The size correction (after Kumagai and Oba) uses a static permittivity of 8.5 to 8.7 by axis.", "An electron that might trap itself beside it wasn't sought. Only the nearest neighbours are listed, so longer bonds may be left out.", "The remaining notes are on the crystal's structure and ground state.", "The gap in r²SCAN+rVV10 is typically 20 to 30% too narrow, by our tests.", "With spin–orbit coupling a gap in r²SCAN+rVV10 is usually too narrow, so it needn't be nearer the real one than the gap without."], "caution": "Some of these results are doubtful; see the notes after them.", "values": {"host_band_gap_eV": 2.79, "stable_charges": [0], "transition_levels": []}, "structure": {"cell": {"a": 4.584, "c": 7.483}, "sites": [["Mg", "1a", 0, 0, 0], ["Cd", "1b", "1/3", "2/3", 0.4951], ["Te", "1a", 0, 0, 0.6266], ["Te", "1b", "1/3", "2/3", 0.1175]], "relaxed_in": "r²SCAN+rVV10", "starting_structure": "a calculated one from the Alexandria database"}, "ground_state": {"method": "r²SCAN+rVV10", "program": "our DFT code", "energy_above_hull_meV_per_atom": 4, "magnetic_order": "none"}, "notes_on_the_results": {"notes": ["VASP then ran DD-RSH-CAM on two of the defect's structures and on the perfect cell, with the atoms held. Those are the states that were stable in r²SCAN or might become so, and the hybrid hasn't tested any other charge. The valence-band top is the perfect cell's highest level, moved by r²SCAN's step from its k-point to the true top, and the gap of 2.8 eV is DD-RSH-CAM's by our DFT code. These values leave out spin–orbit coupling, which narrows the ground state's gap by 0.25 eV. DD-RSH-CAM's share of exact exchange falls from 100% at short range to 17% at long range, which is the inverse of the crystal's electronic permittivity, and is half way between at 0.4 Å.", "The defect is neutral at every Fermi level, with no level found in the gap. No positive state was found to be stable in the gap (though the crossing (+2/0) lies only 0.32 eV inside the valence band). No negative state was found to be stable in the gap.", "Counting from the valence-band top, the study from r²SCAN+rVV10's energies, in HSE06's gap of 2.2 eV, has no level in the gap.", "At a charge of 0, it has 4 Te at 2.81 Å, where Mg had 4 Te at 2.79 Å.", "Another form of this crystal is 1 meV per atom lower, so this one may be unstable to a distortion that this supercell can't hold."]}, "run_times": {"this_property": ["Our DFT code, r²SCAN DFPT permittivity and Born charges with their ground state (4 atoms, 144 k-points, further k-points of its own for the field's response): 47 s on 4 vCPUs (AMD EPYC).", "Our DFT code, RPA@r²SCAN dielectric matrix at one q-point with its ground state (4 atoms, 9 k-points, 1,222 empty bands, 150 eV screening cutoff): 15 s on 16 vCPUs (AMD EPYC).", "Our DFT code, DD-RSH-CAM single point (4 atoms, 75 k-points): 18 s on 16 vCPUs (AMD EPYC).", "Our DFT code, DD-RSH-CAM's screened stand-in single point with band energies (4 atoms, 75 k-points, bands at 1 k-point): 25 s on 16 vCPUs (AMD EPYC).", "Our DFT code, r²SCAN single point, 2 runs (4 atoms): 5 s (75 k-points) and 7 s (320 k-points) on 4 vCPUs (AMD EPYC).", "Our DFT code, r²SCAN single point with band energies, 3 runs (4 atoms): from 5 s (75 k-points, bands at 7 k-points) to 9 s (75 k-points, bands at 68 k-points) on 4 vCPUs (AMD EPYC), summing to 22 s.", "Our DFT code, HSE06 single point with band energies (4 atoms, 75 k-points, bands at 1 k-point): 17 s on 16 vCPUs (AMD EPYC).", "Our DFT code, r²SCAN DFPT Γ-point phonons, permittivity and Born charges with their ground state (4 atoms, 144 k-points, further k-points of its own for the field's response): 69 s on 4 vCPUs (AMD EPYC).", "pydefect, finite-size charge corrections, 15 runs: 2 to 3 s each on 4 vCPUs, summing to 31 s.", "Its runs, timed or not, include those on the perfect crystal, and the semilocal search for the defect's structures."]}}